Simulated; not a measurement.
{"title": "A matched pair for the selective deposition of Mo: MoCl₅, with C₆H₆ as the inhibitor, on W(110) and on Si₃N₄", "precursor": "MoCl₅ [molybdenum pentachloride]", "inhibitor": "C₆H₆ [benzene]", "co-reactant": "H₂ [hydrogen]", "series": ["Selective deposition: each precursor, after C₆H₆ [benzene], on two surfaces. The first is bare W(110), and the second is amorphous Si₃N₄ with 4.3 NH₂ and 4.3 NH per nm²", "Selective deposition: MoCl₅ [molybdenum pentachloride], after each inhibitor, on two surfaces. The first is bare W(110), and the second is amorphous Si₃N₄ with 4.3 NH₂ and 4.3 NH per nm²"], "method": "Plane-wave PAW DFT, on periodic slabs. Learned potentials quenched any glass and proposed the poses and paths, and r²SCAN+rVV10 refined the lowest, so it gives the structures, bond lengths and charges. The other functionals' energies are single points on those structures, with hybrids only where the slab has a gap. A lower pose or path may exist, and only a few sorts of first reaction were searched. On a layer those were up to three sorts at what is left of the surface, and one attack on the inhibitor.", "known_errors": "Such calculations failed our test of whether they predict a measured selectivity. A kinetic rule, which we fixed beforehand, turned their energies into a call of growth on one surface, on the other, or with no selectivity. It was right for 22 of 50 published cases (44%), where always saying “no selectivity” is right for 25. Of the 25 selective cases it got 6 and had 3 backwards, and it called 9 of the other 25 selective. Where all the functionals agreed it was right for 19 of 38. On 24 further cases it got 11, as does that same guess. This tests the slabs, the energies and that rule together, and says nothing of any one energy's accuracy. The simpler comparisons of rates that are given here weren't tested themselves, and neither they nor the methods' agreement should be read as a forecast of whether or where a film grows. Each surface is one small, ideal patch, which is taken to stay as it is. A rate is that of the most reactive site that was found, however scarce, so a face with few such sites can seem as reactive as one with many. Steps, grain boundaries, dirt, later reactions, the precursor's decomposition in the gas and the growth of nuclei are left out, so a ratio of first steps' rates isn't a film's selectivity. This method's transition states missed our check against measurements: r²SCAN+rVV10 put 18 of 19, mostly of small molecules on silicon and metals, lower against the gas than experiments do, and was off by 0.38 eV on average (76% of their mean size, or 3.7 decades in a rate at 250 °C), and rev-vdW-DF2 by 0.30 eV (59%). A second check judged r²SCAN+rVV10's mean errors by pass marks that we fixed beforehand. Its measurements are mostly of small molecules, and its desorptions mostly of weakly bound ones, near 200 K. The 55 free-energy barriers to desorption from metals were 22% off, mostly too high, which passes, but is no better than guessing one value for all (rev-vdW-DF2 was 30% off, mostly too low, and misses). Without Au and Ag r²SCAN+rVV10's error is 32%, which would miss. The 31 on bare oxides and graphite were 18% off, which passes (rev-vdW-DF2 was 29% off, and misses). The 20 prefactors of desorption were 1.5 decades off, mostly too high, which only just passes, but is no better than guessing one value for all. The 16 free-energy barriers to a first reaction on metals were 26% off, mostly too low, which misses (rev-vdW-DF2 was 26% off, mostly too low, and misses). The 14 free-energy barriers to a layer's decomposition on metals were 51% off, mostly too high, which misses, and is no better than guessing one value for all (rev-vdW-DF2 was 50% off, and misses). The worst was four times too high, in a perfect layer that left its fragments no free site, and 3 more layers gave no value. The 10 chances that a precursor reacts at a collision were 4.2 decades off, too high in 8, which misses, and is no better than guessing one value for all (rev-vdW-DF2 was 4.0 decades off, too high in 8, and misses). About half of those references are our estimates from the dose that saturates a face, whereas the calculation is for its best site. The 12 chances that H₂ or CH₄ reacts at a collision with a metal were 1.6 decades off, too high in 12, which passes (rev-vdW-DF2 was 1.0 decades off, too high in 10, and passes). The 43 full layers' densities were 27% off, which misses. On metals the outcome was right for 42 of 43 molecules that react on heating, and 18 of 27 that leave whole, which misses. Another 5 of its slowest cases hadn't ended. No rate was checked for a precursor of Mo, Ru or Hf, on a native oxide, or for any precursor on a layer. The Si₃N₄ slab isn't in its lowest form. The values here count from the slab as it was prepared, unless they say otherwise.", "definitions": "Energies are electronic ones, in eV, with no zero-point term. A binding energy, a top and a reaction energy count from the surface and the molecule apart, and are negative where they lie lower. A reaction's top is its highest saddle, or what stands in for one, and its products may lie higher still. Its barrier is that top above the whole molecule's bound state, as it's given. No barrier was searched between that state and the gas or a path's start, so the desorption barrier is taken as the binding's size. A reaction's values are those of the site where its path was followed, and its product may lie lower at another. A table of the fastest reaction's rates takes each method's own fastest at each temperature. But on a layer each reaction's way in from the gas was followed too, and gives the top where it's the harder step. A layer's loss counts from the intact layer, with any co-reactant apart. It's that of one of the better-held molecules, so a weaker one may go sooner, and the last ones later. A method that has no value for it is given r²SCAN+rVV10's in the fates. Those and the uptakes are a freshly dosed layer's, before any co-reactant. A star marks what is bound to the surface, and ·H a molecule or ligand that has taken up a hydrogen.", "rates": {"about": "Rates are by transition-state theory, from each named method's energies on r²SCAN+rVV10's structures, with a value for each temperature. The spread is the range of the methods' logarithms. rev-vdW-DF2 and optB88-vdW are close kin, so their agreement shows little. Gases are ideal, with their translation, rigid rotation, symmetry number and spin. Calculated vibrations are r²SCAN+rVV10's harmonic ones, of the whole molecule and of the surface's light atoms that it engages. A small imaginary one counts as real, and any under 50 cm⁻¹ is raised to that. Vibrations from the clean face are r²SCAN+rVV10's harmonic ones for the same sort of state without the inhibitor, so they leave out any entropy that crowding takes. Estimated vibrations come from a rule of ours, which turns a gas's rigid motions into soft vibrations and is fitted to calculated ones, so their prefactors are only typical ones. On 919 calculated states, most of them outside that fit, it misses the free energy's thermal part by 12% on average (about 13-fold in a rate at 280 °C), and by far more with bulky ligands, so it's shifted to match a like calculated state where there is one. Every site is taken to cover 0.2 nm², to match the calculated one, to ignore its neighbours and to trap each molecule that strikes it while it's empty. Desorption follows from that by detailed balance. “At once” marks a constant over kT/h, about 10¹³ s⁻¹, where this theory fails and no spread is given. A reaction's rate is how fast an unreacted site is converted for good, if that were its only reaction. A product can fall back until its by-product leaves, or until a further step uses it up, which is assumed to take a second. Only the time that a site spends unreacted is counted, unless a reaction's note says otherwise, so a rate can exceed that step's. A reaction with no barrier, whose product lies below the bound molecule, is taken straight from the gas, with no wait as that molecule, so its rate is an upper limit. A layer's group that leaves as a molecule counts as lost only once it's in the gas. An H atom that splits off an arriving molecule on a metal is assumed not to return. The rate includes the wait for a molecule, so it can't exceed the collisions, and methods that all reach that limit may still differ on the barrier. Tunnelling, other conformers and a weakly bound molecule's free gliding are left out, so the spread isn't the whole error. These are single steps on an ideal face, and not rates of growth.", "celsius": [250, 400, 550], "pressures_Pa": {"inhibitor": 100, "co-reactant": 100}}, "surfaces": {"W(110)": {"is": "bare W(110)", "work_function_eV": {"r²SCAN+rVV10": 4.99}}, "Si₃N₄": {"is": "amorphous Si₃N₄ with 4.3 NH₂ and 4.3 NH per nm²", "note": "This is one patch of 1.2 nm² of one glass, whose sites differ from each other and from other patches'. Its top has tetrahedra that share an edge, which may be unusually reactive.", "slab's_band_edges_from_the_vacuum_eV": {"r²SCAN+rVV10": {"highest_filled": -4.53, "lowest_empty": -0.76}, "HSE06-D3(BJ)": {"highest_filled": -5.15, "lowest_empty": -0.75}}}}, "precursor_on_the_clean_surfaces": {"W(110)": {"cell": "1.13 nm², 64 atoms before the gas, 3×3 k-points and 510 eV", "doubts": ["Some of these results are doubtful; see the notes after them."], "whole_molecule": {"held_by": "4 bonds between its Mo and the face's W and 6 bonds between its Cl and the face's W", "shortest_distances_Å": {"its Mo to the face's W": 2.74, "its Cl to the face's W": 2.42}, "its_most_stretched_bond": "Mo–Cl, by 18%", "bader_charge_of_the_bound_molecule_e": -1.73, "binding_energy_eV": {"r²SCAN+rVV10": -6.79, "rev-vdW-DF2": -6.19, "optB88-vdW": -6.05, "spread": "0.74 eV (11%)"}, "vibrations": "calculated", "desorption": {"log10_prefactor_per_second_at_400_C": 18.0, "log10_rate_constant_per_second": {"r²SCAN+rVV10": [-46.1, -31.8, -22.7], "rev-vdW-DF2": [-40.3, -27.3, -19.1], "optB88-vdW": [-39.0, -26.3, -18.2], "spread": [7.1, 5.5, 4.5]}}}, "fastest_reaction_by_r²SCAN+rVV10_at_400_C": {"equation": "MoCl₅ → MoCl₄* + Cl*", "doubts": ["Some of these results are doubtful; see the notes after them."], "sort": "scission of its Mo–Cl bond", "lengths_at_its_top_Å": {"Mo–Cl, parting": 2.69}, "bader_charge_of_the_gas's_atoms_at_its_end_e": -1.92, "vibrations": "calculated", "log10_prefactor_per_second_at_400_C": 12.5, "notes_on_the_results": {"doubts": ["By r²SCAN+rVV10 at 400 °C its product mostly falls back, so its rate rests on the assumed further step, and would be higher if that is quicker, as when its parts move apart on the metal or one of them desorbs."]}}, "notes_on_the_results": {"doubts": ["The search for poses also met a reacted state (MoCl₅ → MoCl₃* + Cl* + Cl*) at about -7.4 eV in r²SCAN+rVV10, below the bound molecule and every product on the surface that is given. No path to it is given, so the molecule may be held more firmly than these values and rates suggest."]}}, "Si₃N₄": {"cell": "1.16 nm², 105 atoms before the gas, 1×1 k-points and 510 eV", "doubts": ["Some of these results are doubtful; see the notes after them."], "whole_molecule": {"held_by": "1 bond between its Mo and the face's N and 2 hydrogen bonds between its Cl and the face's H", "shortest_distances_Å": {"its Mo to the face's N": 1.88, "its Cl to the face's H": 2.08}, "its_most_stretched_bond": "Mo–Cl, by 10%", "bader_charge_of_the_bound_molecule_e": -0.68, "binding_energy_eV": {"r²SCAN+rVV10": -2.49, "rev-vdW-DF2": -2.27, "optB88-vdW": -2.47, "HSE06-D3(BJ)": -2.83, "spread": "0.56 eV (22%)"}, "vibrations": "calculated", "desorption": {"log10_prefactor_per_second_at_400_C": 18.3, "log10_rate_constant_per_second": {"r²SCAN+rVV10": [-4.3, 0.8, 3.9], "rev-vdW-DF2": [-2.2, 2.4, 5.2], "optB88-vdW": [-4.1, 0.9, 4.1], "HSE06-D3(BJ)": [-7.5, -1.8]}}}, "fastest_reaction_by_r²SCAN+rVV10_at_400_C": {"equation": "N–H* + MoCl₅ → N–MoCl₄* + HCl", "sort": "exchange of its Cl with the face's N–H", "lengths_at_its_top_Å": {"N–H, parting": 3.25, "Mo–Cl, parting": 3.53, "Mo–N, forming": 1.92}, "vibrations": "calculated", "log10_prefactor_per_second_at_400_C": 12.4, "notes_on_the_results": {"doubts": ["At its path's end the HCl has given its proton to another atom, so its desorption energy includes its forming again."]}}, "other_reactions": [{"equation": "MoCl₅ → MoCl₅*, with new covalent bonds", "notes_on_the_results": {"doubts": ["At 400 °C its product mostly falls back."]}}], "notes_on_the_results": {"doubts": ["One of the face's protons moved to, or well towards, another atom under the bound molecule. The binding includes that, and no barrier to it was searched for."]}}}, "inhibitor_on_the_clean_surfaces": {"W(110)": {"cell": "1.13 nm², 64 atoms before the gas, 3×3 k-points and 510 eV", "whole_molecule": {"held_by": "10 bonds between its C and the face's W", "shortest_distances_Å": {"its C to the face's W": 2.18}, "its_most_stretched_bond": "C–C, by 5%", "bader_charge_of_the_bound_molecule_e": -1.08, "binding_energy_eV": {"r²SCAN+rVV10": -2.93, "rev-vdW-DF2": -2.5, "optB88-vdW": -2.24, "spread": "0.69 eV (24%)"}, "vibrations": "calculated", "desorption": {"log10_prefactor_per_second_at_400_C": 17.0, "log10_rate_constant_per_second": {"r²SCAN+rVV10": [-11.1, -0.9], "rev-vdW-DF2": [-7.0, 1.7], "optB88-vdW": [-4.4, 0.4, 3.4]}}}, "fastest_reaction_by_r²SCAN+rVV10_at_400_C": {"equation": "C₆H₆ → C₆H₅* + H*, by C–H scission", "doubts": ["Some of these results are doubtful; see the notes after them."], "sort": "scission of one of its C–H bonds", "lengths_at_its_top_Å": {"C–H, parting": 1.67}, "bader_charge_of_the_gas's_atoms_at_its_end_e": -1.75, "reaction_energy_eV": {"r²SCAN+rVV10": -3.08, "rev-vdW-DF2": -2.61, "optB88-vdW": -2.33, "spread": "0.75 eV (24%)"}, "vibrations": "calculated", "log10_prefactor_per_second_at_400_C": 13.6, "notes_on_the_results": {"doubts": ["By r²SCAN+rVV10 at 400 °C its H could return within a second, so its rate holds only if that H is carried off."]}}}, "Si₃N₄": {"cell": "1.16 nm², 105 atoms before the gas, 1×1 k-points and 510 eV", "whole_molecule": {"held_by": "no bond or hydrogen bond, going by distances", "shortest_distances_Å": {"its C to the face's H": 2.6}, "bader_charge_of_the_bound_molecule_e": -0.01, "binding_energy_eV": {"r²SCAN+rVV10": -0.53, "rev-vdW-DF2": -0.46, "optB88-vdW": -0.6, "HSE06-D3(BJ)": -0.63, "ωB97M-V": -0.59, "spread": "0.17 eV (32%)"}, "vibrations": "calculated", "desorption": {"log10_prefactor_per_second_at_400_C": 14.7, "log10_rate_constant_per_second": {"r²SCAN+rVV10": [10.9, 11.8, 12.3], "rev-vdW-DF2": [11.6, 12.3, 12.7], "optB88-vdW": [10.2, 11.2, 11.8], "HSE06-D3(BJ)": [11.0, 11.7], "ωB97M-V": [10.3, 11.3, 11.9]}}}, "reactions": "None was found, of the sorts that are searched."}}, "inhibitor_layers": {"W(110)": {"form": "a layer of C₆H₅ from C₆H₆, held by C–W bonds (C₆H₆ → C₆H₅* + ½ H₂)", "molecules_in_the_cell": 4, "molecules_per_nm2": 2.7, "height_Å": 2.9, "bonds_to_the_face": {"C–W": {"for_each_molecule": 9.5, "mean_Å": 2.38}}, "share_of_the_face_hidden_from_above": 0.86, "widest_opening_from_above_Å": 1.7, "widest_opening_with_one_missing_Å": 5.2, "energy_of_adding_the_first_eV": {"r²SCAN+rVV10": -2.03, "rev-vdW-DF2": -1.78, "optB88-vdW": -1.59, "spread": "0.44 eV (22%)"}, "loss_by_H₂": {"equation": "C₆H₅* + H₂ → C₆H₆ + H*", "doubts": ["Some of these results are doubtful; see the notes after them."], "note": "In r²SCAN+rVV10 its top is crossed far faster than this, and the rate is set by the escape of what leaves.", "reaction_energy_with_the_by_product_adsorbed_eV": {"r²SCAN+rVV10": -1.15, "rev-vdW-DF2": -0.99, "optB88-vdW": -0.92, "spread": "0.23 eV (20%)"}, "reaction_energy_with_the_by_product_in_the_gas_eV": {"r²SCAN+rVV10": 1.33, "rev-vdW-DF2": 1.17, "optB88-vdW": 1.03, "spread": "0.30 eV (23%)"}, "vibrations": "calculated", "log10_rate_per_molecule_per_second": {"r²SCAN+rVV10": [-8.2, -3.5], "rev-vdW-DF2": [-5.0, -2.2, -0.5], "optB88-vdW": [-3.6, 0.2]}, "notes_on_the_results": {"doubts": ["Its saddle is very loose, or another motion's.", "The layer is crowded, in that its weakest molecule gains 0.5 eV less than a lone one in r²SCAN+rVV10. Any one molecule's loss can relieve that, so a fast loss may only thin the layer."]}}}, "Si₃N₄": {"no_layer": "No layer was built, since by r²SCAN+rVV10 the whole molecule leaves within a second even at 100 °C, and no reaction that was found would leave a lasting product within an hour at 1 kPa and up to 400 °C."}}, "precursor_on_a_full_layer": {"W(110)": {"cell": "1.48 nm², with 128 atoms in the slab and its layer, 2×2 k-points and a cutoff of 510 eV", "doubts": ["Some of these results are doubtful; see the notes after them."], "not_searched": ["No attack on the inhibitor was searched, since none of the usual sorts suits it and this precursor."], "whole_molecule": {"held_by": "the charge that it has traded with the surface, with no bond or hydrogen bond, going by distances", "shortest_distances_Å": {"its Cl to an inhibitor's H": 2.58}, "height_of_its_Mo_above_the_undisturbed_layer's_highest_heavy_atom_Å": 3.0, "bader_charge_of_the_bound_molecule_e": -0.83, "binding_energy_eV": {"r²SCAN+rVV10": -1.83, "rev-vdW-DF2": -1.44, "optB88-vdW": -1.69, "spread": "0.39 eV (21%)"}, "vibrations": "estimated", "desorption": {"log10_prefactor_per_second_at_400_C": 16.8, "log10_rate_constant_per_second": {"r²SCAN+rVV10": [0.5, 4.2, 6.5], "rev-vdW-DF2": [4.3, 7.1, 8.9], "optB88-vdW": [5.3, 7.3]}}}, "note_on_the_rates": "They take the molecule to wait as the bound ion, whose coverage isn't known. An empty site's rate, which is an upper limit, has a log10 of 1.2 at 400 °C in r²SCAN+rVV10.", "notes_on_the_results": {"doubts": ["The whole precursor binds more strongly once it has entered between the inhibitors, which is listed as a reaction.", "The bound precursor is partly or wholly an ion, with no bond to the face or the layer. Such ions repel, so this binding holds only for about one to a cell, and doesn't show that they would fill the sites. No hybrid checked that transfer of charge, which semilocal functionals tend to overstate."]}}}, "precursor_on_a_layer_with_one_molecule_missing": {"W(110)": {"cell": "1.48 nm², with 117 atoms in the slab and its layer, 2×2 k-points and a cutoff of 510 eV", "not_searched": ["No further reaction was searched, since in the learned potential the precursor reacts freely with the face itself."], "whole_molecule": {"held_by": "bonding of its Mo to the face's W and bonding of its Cl to the face's W", "shortest_distances_Å": {"its Cl to the face's W": 2.51, "its Mo to the face's W": 2.53}, "height_of_its_Mo_above_the_undisturbed_layer's_highest_heavy_atom_Å": -0.2, "bader_charge_of_the_bound_molecule_e": -1.92, "binding_energy_eV": {"r²SCAN+rVV10": -5.95, "rev-vdW-DF2": -5.43, "optB88-vdW": -5.34, "spread": "0.61 eV (10%)"}, "vibrations": "estimated", "desorption": {"log10_prefactor_per_second_at_400_C": 18.7, "log10_rate_constant_per_second": {"r²SCAN+rVV10": [-37.9, -25.3, -17.3], "rev-vdW-DF2": [-32.9, -21.4, -14.1], "optB88-vdW": [-32.0, -20.7, -13.6], "spread": [5.9, 4.6]}}}, "fastest_reaction_by_r²SCAN+rVV10_at_400_C": {"equation": "MoCl₅ → its products* (Mo–Cl parted)", "doubts": ["Some of these results are doubtful; see the notes after them."], "sort": "the reaction of a pose as DFT relaxed it", "reaction_energy_eV": {"r²SCAN+rVV10": -6.42, "rev-vdW-DF2": -5.79, "optB88-vdW": -5.67, "spread": "0.75 eV (12%)"}, "vibrations": "estimated", "notes_on_the_results": {"doubts": ["No barrier was found on the path to its product, so its rate is an upper limit.", "That nothing hinders its way from the gas is the learned potential's finding alone."]}}, "other_reactions": [{"equation": "MoCl₅ → MoCl₄* + Cl*", "doubts": ["Some of these results are doubtful; see the notes after them."], "r²SCAN+rVV10": {"reaction_energy_eV": -5.9}, "notes_on_the_results": {"doubts": ["Its top is a constrained structure, and no saddle.", "At 400 °C its product mostly falls back.", "No top was located before its product, and none is given. A constrained structure beyond that product stands in for one in its rates, which would be about the same without it."]}}]}}, "comparison": {"about": "These are calculated steps on ideal slabs, and no forecast of whether or where a film grows, even where the methods agree. A rule that we built on such steps called 22 of 50 published cases of selective deposition rightly (44%), where always saying “no selectivity” gets 25. What follows comes from the same states as the rates above. The precursor's uptake is how often an empty site gains it for at least a second. Where the bound molecule stays that long, every collision is assumed to count, less any that a calculated saddle before that state turns back. Otherwise it's the collisions times the chance of its likeliest reaction that leaves its central atom there. It has a range where a product can fall back or carry that atom off, or where the whole molecule, if it ignored its neighbours, would fill most sites but leaves within a second, as the further step that uses that state up takes a second or no time. Where r²SCAN+rVV10 has a by-product leave within that second, its calculated exit is the further step, and gives no range. By our own criterion the inhibitor stays where a lone molecule takes the layer's form within 100 s at 100 Pa, and then can't return to the gas within a second. A form that loses an H to a metal, or an acidic one to a bare metallic nitride's N or a metal's adsorbed O (whose hop to the metal is assumed), stays instead unless it's over 0.2 eV uphill in free energy, with that H adsorbed or gone as H₂ at 0.1 Pa, and always where we lack the H's energy. The layer is then taken to be complete, unless heat removes one of its molecules, or takes one over the top of a scission on a metal (other than a β hydrogen's), within a second, which may only thin it, and the precursor then has no rate. Nor has it where a form that wouldn't last crosses such a top, or loses one of two fragments other than H, sooner than it returns to the gas. Otherwise, where no form stays the surface is taken to be clean, though a few molecules may still break there, and where only another form does, whose layer wasn't calculated, the precursor has no rate. A layer is full by our own cut-off on what a further molecule gains, and a missing molecule's site is as it was before the inhibitor came. Further bonds, cross-links and reactions of a molecule's leftover ligands are left out, and only a few sorts of loss were searched. A form that has given off a by-product is assumed not to return, though on a hydroxylated oxide it might, by taking a neighbouring OH's proton.", "the_inhibitor's_fate": {"W(110)": {"note": "These leave out its decomposition, which has no calculated rate.", "r²SCAN+rVV10": ["stays unless it decomposes", "stays unless it decomposes", "stays unless it decomposes"], "rev-vdW-DF2": ["stays unless it decomposes", "stays unless it decomposes", "stays unless it decomposes"], "optB88-vdW": ["stays unless it decomposes", "stays but may not fill its layer", "stays but may not fill its layer"]}, "Si₃N₄": {"r²SCAN+rVV10": ["doesn't stay", "doesn't stay", "doesn't stay"], "rev-vdW-DF2": ["doesn't stay", "doesn't stay", "doesn't stay"], "optB88-vdW": ["doesn't stay", "doesn't stay", "doesn't stay"], "HSE06-D3(BJ)": ["doesn't stay", "doesn't stay", "doesn't stay"], "ωB97M-V": ["doesn't stay", "doesn't stay", "doesn't stay"]}}, "log10_of_the_precursor's_uptake_on_W(110)_over_that_on_Si₃N₄": {"without the inhibitor": {"r²SCAN+rVV10": [0.0, 0.1, 0.5], "rev-vdW-DF2": [0.0, 0.5, "0.4 to 1.4"], "optB88-vdW": [0.0, 0.0]}}, "at_400_C": {"the inhibitor": "By r²SCAN+rVV10, on W(110) the inhibitor stays unless it decomposes, and on Si₃N₄ it doesn't stay. On W(110) no rate is given for the layer's loss by heat.", "without the inhibitor": "By r²SCAN+rVV10, on W(110) the precursor binds by 6.8 eV and stays, and is assumed to be taken up at every collision, which is an upper limit, as any barrier on its way in is left out. On Si₃N₄ the precursor is taken up by reacting (N–H* + MoCl₅ → N–MoCl₄* + HCl), at about 10^4 s⁻¹. On Si₃N₄ that uptake is an empty site's, but most sites hold the whole molecule, and so react at about 10^2 s⁻¹. Its calculated uptake is within tenfold on the two by all 3 methods. It's over 1 s⁻¹ on both by all 3 methods."}}, "run_times": {"about": "Measured hours of all the calculations that this pair draws on, most of which other records share. A card is a GPU.", "programs": ["dft", "dft", "PET-MAD-S 1.6.0", "simple-dftd3 1.7"], "r²SCAN+rVV10": {"core_hours": 863.4}, "rev-vdW-DF2": {"core_hours": 117.78}, "optB88-vdW": {"core_hours": 118.94}, "HSE06-D3(BJ)": {"core_hours": 0.16, "card_hours": 0.07}, "ωB97M-V": {"core_hours": 0.3, "card_hours": 0.01}, "searches, and other runs": {"core_hours": 209.99, "card_hours": 0.12}}}